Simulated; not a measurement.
{"formula": "LaWBO6", "space_group": "P2_1", "property": "Seebeck coefficient against doping and temperature", "of": {"carriers": "holes"}, "method": {"name": "Boltzmann equation at a constant relaxation time, on HSE06's bands with spin–orbit coupling, as our own script fitted them to its levels and r²SCAN's", "program": "The DFT code and BoltzTraP2 26.3.1", "known_error": "In our only tests with gaps over 1 eV in r²SCAN, on three oxides and TiCoSb, whose gaps reach 2.2 eV, it fell short of all 14 measured coefficients, typically by a third. Our checks add no k-points between the lines that a note describes, so a value can occasionally be off by several times what they show, above all where many bands cross near an edge, as in a supercell."}, "notes": ["Each mass is that of one parabolic band with as many holes and the same conductivity or Seebeck coefficient.", "While one sign of carrier conducts, the coefficient depends on how the relaxation time changes with energy, and not on its length. The second set of values has scattering in proportion to the density of states, which in doped crystals missed measurements by more, nearly always falling short, and sometimes had the wrong sign.", "Doping only moves the Fermi level in the static crystal's bands, which is crude at 10²¹ per cm³. Phonon drag and polarons are left out, and whether the crystal can be so doped or so heated isn't calculated.", "The remaining notes are on the crystal's structure and ground state.", "In a wide-gap oxide of Ti, V, Nb, Ta, Mo or W, the gap in r²SCAN is typically 0 to 15% below the measured edge of absorption, by our tests."], "caution": "Some of these results are doubtful; see the notes after them.", "values": {"net_doping_per_cm3": [1e+18, 1e+19, 1e+20, 1e+21], "seebeck_coefficient_microvolt_per_K": {"300 K": [727, 529, 334, 159], "600 K": [818, 620, 422, 228], "900 K": [854, 656, 458, 260]}, "seebeck_coefficient_with_scattering_by_density_of_states_microvolt_per_K": {"300 K": [638, 441, 250, 113], "600 K": [769, 571, 375, 195], "900 K": [825, 626, 429, 237]}, "seebeck_coefficient_by_axis_microvolt_per_K": {"best conducting": {"300 K": [749, 551, 356, 173], "600 K": [829, 631, 432, 236], "900 K": [859, 660, 462, 263]}, "second": {"300 K": [655, 457, 262, 86], "600 K": [749, 551, 354, 168], "900 K": [817, 619, 421, 232]}, "third": {"300 K": [662, 464, 268, 82], "600 K": [744, 546, 348, 158], "900 K": [811, 613, 416, 228]}}, "conductivity_over_relaxation_time_1e18_per_ohm_m_s": {"300 K": [0.0083, 0.083, 0.82, 7.5], "600 K": [0.0072, 0.072, 0.71, 6.9], "900 K": [0.0066, 0.066, 0.66, 6.4]}, "conductivity_over_relaxation_time_by_axis_1e18_per_ohm_m_s": {"best conducting": {"300 K": [0.019, 0.19, 1.9, 19], "600 K": [0.019, 0.19, 1.9, 19], "900 K": [0.018, 0.18, 1.8, 18]}, "second": {"300 K": [0.0037, 0.037, 0.34, 2.1], "600 K": [0.0018, 0.017, 0.17, 1.4], "900 K": [0.0012, 0.012, 0.12, 1.1]}, "third": {"300 K": [0.0024, 0.024, 0.23, 1.4], "600 K": [0.0012, 0.012, 0.11, 0.89], "900 K": [0.0008, 0.008, 0.079, 0.7]}}, "fermi_level_below_the_valence_band_top_eV": {"300 K": [-0.15, -0.09, -0.02, 0.05], "600 K": [-0.36, -0.24, -0.12, 0.01], "900 K": [-0.59, -0.41, -0.23, -0.04]}, "conductivity_mass_in_electron_masses": {"300 K": [3.4, 3.4, 3.5, 3.8], "600 K": [3.9, 3.9, 3.9, 4.1], "900 K": [4.3, 4.3, 4.3, 4.4]}, "seebeck_mass_in_electron_masses": {"300 K": [6.1, 6.1, 6.2, 6.6], "600 K": [6.2, 6.2, 6.2, 6.1], "900 K": [5.4, 5.4, 5.4, 5.3]}, "highest_power_factor_over_relaxation_time_1e10_W_per_m_K2_s": {"300 K": 19, "600 K": 36, "900 K": 44}, "doping_at_that_power_factor_per_cm3": {"300 K": 1e+21, "600 K": 1e+21, "900 K": 1e+21}, "seebeck_coefficient_at_that_power_factor_microvolt_per_K": {"300 K": 159, "600 K": 228, "900 K": 260}, "gap_of_these_bands_eV": 5.43}, "structure": {"cell": {"a": 6.033, "b": 4.103, "c": 9.465, "beta": 99.82}, "sites": [["La", "2a", 0.1425, 0, 0.1981], ["W", "2a", 0.2878, 0.9366, 0.6449], ["B", "2a", 0.3838, 0.4169, 0.0015], ["O", "2a", 0.0596, 0.0123, 0.7455], ["O", "2a", 0.1756, 0.5175, 0.0043], ["O", "2a", 0.2322, 0.0145, 0.4586], ["O", "2a", 0.2812, 0.5054, 0.6591], ["O", "2a", 0.4273, 0.5183, 0.2691], ["O", "2a", 0.436, 0.0917, 0.0331]], "relaxed_in": "r²SCAN", "starting_structure": "a calculated one from the Materials Project"}, "ground_state": {"method": "r²SCAN", "program": "dft", "energy_above_hull_meV_per_atom": 3, "magnetic_order": "none"}, "notes_on_the_results": {"notes": ["The bands are r²SCAN's, corrected by a fit to HSE06's own levels at 38 k-points. Near the edges the fit misses a point that is left out of it by about 5 meV, on average.", "The bands have a gap of 5.43 eV, against a gap of 4.36 eV in r²SCAN with spin–orbit coupling. HSE06 places f bands only roughly, so these results would be unreliable if the narrow f bands of La lay near a band edge, which this calculation doesn't tell.", "Within 0.3 eV of their top, the valence bands have maxima at the zone-boundary point k = (0.5, 0.5, −0.5) (one valley), at the zone-boundary point k = (0.5, 0.5, −0.5) (one valley, 0.02 eV lower), at the zone-boundary point k = (0, 0.5, 0.5) (one valley, 0.08 eV lower), at a point near k = (0.08, 0.48, −0.44) (one valley, 0.12 eV lower) and further off at other points. Here k is in the reciprocal axes of the conventional cell. Valleys with a barrier of under 15 meV between them count as one. Where two bands cross, the interpolation can make the crossing look like a valley.", "The sums count the calculated bands' states within 1.2 eV of the band edges, with BoltzTraP2's limit on the Fermi function's argument (fd._FD_XMAX) set to 60. For the second set, our script finds the mean squared velocity at each energy in bins of 0.005 meV, on up to eight randomly shifted k-meshes.", "BoltzTraP2 interpolated the bands from 628 k-points that symmetry leaves distinct, and misses further points near the edges by about 1 meV. The crystal's lattice planes lie up to 9.3 Å apart, so each k-point near a band edge was put on a line of 12 across the zone, at right angles to those planes. As a check, the sums were repeated with lines of half as many, and with a Fourier series that is smoother from one line to the next, each time with other random shifts. That changes the given tables of Seebeck coefficients and conductivities by 2% or less, with a coefficient's size taken as at least 86 μV/K and at most 500.", "The values without an axis are for grains of all orientations side by side. In so low a symmetry the axes are the conductivity's principal ones, which are found anew at each doping and temperature. It can conduct under 5% as well along the third as it does at best, so the coefficient there is of little use.", "The highest power factor is sought among the dopings of 10¹⁷ to 10²¹ per cm³ that give the coefficient the carriers' own sign, and leave the Fermi level within 0.5 eV of the gap. At 300, 600 and 900 K it is still rising at one of those limits."]}, "run_times": {"this_property": ["r²SCAN+SOC single point with band energies, 7 runs (18 atoms, 48 k-points): from 30 s (bands at 18 k-points) to 84 s (bands at 72 k-points) on 16 vCPUs, summing to 5.7 min.", "Gaussian-process model of a hybrid's correction to the bands, 3 runs: 2 to 3 s each on 4 vCPUs (AMD EPYC), summing to 8 s.", "HSE06+SOC single point with band energies, 2 runs (18 atoms, 18 k-points, light settings): 5.3 min (bands at 12 k-points) and 7.4 min (bands at 18 k-points) on 16 vCPUs (Intel Xeon).", "r²SCAN+SOC single point with band energies, 4 runs (18 atoms, 48 k-points): from 59 s (bands at 91 k-points) to 2.8 min (bands at 90 k-points) on 16 vCPUs (Intel Xeon), summing to 6.2 min.", "BoltzTraP2, band interpolation and Boltzmann transport, 3 runs (18 atoms, 32 bands): from 54 s to 66 s (both of those: 628 irreducible k-points) on 4 vCPUs (AMD EPYC), summing to 3.0 min.", "BoltzTraP2, band interpolation and search for valleys (18 atoms, 32 bands, 272 irreducible k-points): 8 s on 4 vCPUs (AMD EPYC).", "Together these used 6.8 vCPU-hours."]}}